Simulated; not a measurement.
{"formula": "Na5Hf2F13", "space_group": "C2/m", "property": "relaxed structure and formation energy", "method": {"name": "r²SCAN", "program": "dft", "known_error": "On oxides and halides in our tests, it missed measured formation enthalpies by 0.07 eV per atom and volumes by 1% on average. Its competing phases and elements may have used any of our builds. Put on one zero, their energies agreed within 0.13 meV per atom in nine of ten, but about one magnetic run in fifty ended in another state."}, "notes": ["A learned potential took the relaxation's first steps, and DFT finished it. No distortion of lower symmetry was looked for, except any that an order of spins or orbitals brings, so the crystal may be unstable against one.", "The values with spin–orbit coupling rest on a further run, with no atom moved. All the others leave it out.", "The hull is built from a list of measured and predicted phases of these elements, in the same method. Most of those were relaxed by a learned potential and then loosely by DFT, which in a few left the potential's cell as it was.", "In our tests the cohesive energies of 22 transition metals missed by 0.4 eV per atom on average, and a compound carries its elements' errors in proportion.", "A label such as Na1 counts that element's sites, in the structure's order.", "The formation energy is relative to bcc Na, hcp Hf and F₂ molecules.", "Our list of phases has no other structure of this formula, so none was compared.", "The gap of a halide in r²SCAN is typically 25 to 35% too narrow, by our tests."], "values": {"formation_energy_eV_per_atom": -3.606, "energy_above_hull_meV_per_atom": 0, "cohesive_energy_eV_per_atom": 5.08, "band_gap_eV": 7.59, "gap_is_direct": false, "least_direct_gap_eV": 7.6, "density_g_per_cm3": 4.55, "volume_Å3_per_atom": 13.11, "magnetic_order": "none", "formation_energy_with_spin_orbit_eV_per_atom": -3.604, "band_gap_with_spin_orbit_eV": 7.59, "least_direct_gap_with_spin_orbit_eV": 7.6, "dimensions_of_bonding": 3, "is_polar": false, "nearest_neighbours_Å": {"Hf–F": 2.04, "Na–F": 2.28}, "neighbours": {"Na1": "8 F (4 at 2.28 and 4 at 2.56 Å) [distorted NaF₈ cube]", "Na2": "6 F (2 at 2.28, 2 at 2.29 and 2 at 2.34 Å) [distorted NaF₆ trigonal prism]", "Na3": "8 F at 2.37 to 2.48 Å [NaF₈ cube]", "Hf": "7 F (4 at 2.04, 2 at 2.06 and 1 at 2.11 Å)", "F1": "2 Hf at 2.11 Å (180° apart)", "F2, F3 and F4": "1 Hf at 2.04 to 2.06 Å and 3 Na at 2.28 to 2.56 Å"}, "shortest_distances_of_other_pairs_Å": {"Na–Na": 3.51, "Na–Hf": 3.52}, "lowest_mixture_of_other_formulas": [{"formula": "Na2HfF6", "space_group": "P2_1/c", "share_of_atoms": 0.9, "formation_energy_eV_per_atom": -3.662, "structure_is_by_analogy": true}, {"formula": "NaF", "space_group": "Fm-3m", "share_of_atoms": 0.1, "formation_energy_eV_per_atom": -2.951, "structure_is_from": "the Materials Project"}], "energy_above_that_mixture_meV_per_atom": -14}, "measured": ["Measured at an unlisted temperature: a = 11.627 Å, b = 5.516 Å, c = 8.432 Å and β = 97.46° (Underwood et al., Inorganic Chemistry, 2012; COD 4331657). The relaxed volume is 2.2% smaller. In the measured cell, the relaxed fractional coordinates put every atom within 0.03 Å of its measured place.", "Measured: volume 13.40 Å³/atom (293 K, diffraction)."], "structure": {"cell": {"a": 11.526, "b": 5.476, "c": 8.376, "beta": 97.25}, "sites": [["Na", "2a", 0, 0, 0], ["Na", "4i", 0.164, 0, 0.4278], ["Na", "4i", 0.2777, 0, 0.8456], ["Hf", "4i", 0.4268, 0, 0.2558], ["F", "2d", 0, 0.5, 0.5], ["F", "8j", 0.0619, 0.2618, 0.2498], ["F", "8j", 0.1337, 0.2741, 0.9303], ["F", "8j", 0.1814, 0.2624, 0.6429]], "relaxed_in": "r²SCAN", "before_relaxation": {"source": "a measured one from the Crystallography Open Database", "space_group": "C2/m", "cell": {"a": 11.627, "b": 5.516, "c": 8.432, "beta": 97.46}, "sites": [["Na", "2a", 0, 0, 0], ["Na", "4i", 0.1623, 0, 0.4302], ["Na", "4i", 0.277, 0, 0.8456], ["Hf", "4i", 0.4274, 0, 0.2577], ["F", "2d", 0, 0.5, 0.5], ["F", "8j", 0.061, 0.264, 0.2524], ["F", "8j", 0.1323, 0.2767, 0.9285], ["F", "8j", 0.1805, 0.2644, 0.643]]}}, "notes_on_the_results": {"notes": ["Through their 8 F, Na1 and Na3 each share edges with 8 Na and 4 Hf. Through its 6 F, Na2 shares edges with 6 Na and 1 Hf, and corners with 4 Hf. Through its 7 F, Hf shares edges with 7 Na, and corners with 4 Na and 1 Hf.", "The relaxed crystal is itself among the listed phases, one from the Materials Project, and the Materials Project or the COD lists a sample in its space group.", "No moments survive from a start with parallel spins.", "The band gap is indirect, from a point near k = (0.53, 0, −0.47) to Γ. The least direct gap lies at Γ. Here k is in the reciprocal axes of the conventional cell."]}, "run_times": {"relaxation_and_ground_state": ["r²SCAN single point, 3 runs (20 atoms): from 9 s (24 k-points) to 50 s (36 k-points, spin-polarised) on 4 vCPUs, summing to 77 s.", "r²SCAN relaxation (20 atoms, 36 k-points, 5 steps): 16 s on 4 vCPUs (Intel Xeon 6975P-C).", "r²SCAN single point with band energies, 2 runs (20 atoms, 36 k-points): 12 s (bands at 15 k-points) and 20 s (bands at 87 k-points) on 4 vCPUs (Intel Xeon 6975P-C).", "r²SCAN+SOC single point with band energies (20 atoms, 24 k-points, bands at 12 k-points): 28 s on 4 vCPUs (Intel Xeon 6975P-C).", "Together these used 10 vCPU-minutes."]}}